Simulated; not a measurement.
{"series": "Ions by the loss of OH from MF(OH)2, in the gas", "what_changes": "the central atom, M", "about": "These values are gathered from the members' own records, and the series may have further members that aren't given here. A pair of members is compared in the methods that have both. The methods disagree on it if two put it in opposite orders, each by more than any stated margin, and it's otherwise too close to tell if one is within that margin. Signs are counted likewise. A percentage is null where the mean size is within the margin. Agreement between methods doesn't show that they're right.", "quantities": [{"quantity": "the threshold at 0 K of dissociative attachment, with the electron on what is lost, in eV", "methods_and_checks": ["A threshold is the least energy that an electron has to bring for the parts at rest, with no barrier or resonance calculated, and a negative one means that the step gives out energy. Single points in PySCF, in a triple-zeta basis with diffuse functions (quadruple zeta for CCSD(T)), on ωB97X-D3(BJ) structures, with a shared spin–orbit shift and, unless the value is vertical, zero-point energy. A member may never have been made. Each ion has the lowest form that any start reached. Other isomers weren't searched for, and may lie lower. Thresholds of attachment aren't checked against measurements."], "members": [{"member": "e⁻ + TiF(OH)2 → TiF(OH) + OH⁻", "ωB97M-V": 3.4, "PBE0-D3(BJ)": 3.44, "r²SCAN-D4": 3.54, "B2GP-PLYP-D3(BJ)": 3.39, "CCSD(T)": 3.53}, {"member": "e⁻ + ZrF(OH)2 → ZrF(OH) + OH⁻", "note": "The singlet of ZrF(OH) lies too close to its triplet to be sure of its spin.", "ωB97M-V": 4.05, "PBE0-D3(BJ)": 4.0, "r²SCAN-D4": 3.99, "B2GP-PLYP-D3(BJ)": 4.03, "CCSD(T)": 4.03}, {"member": "e⁻ + HfF(OH)2 → HfF(OH) + OH⁻", "ωB97M-V": 3.65, "PBE0-D3(BJ)": 3.9, "r²SCAN-D4": 4.05, "B2GP-PLYP-D3(BJ)": 3.75, "CCSD(T)": 3.58}, {"member": "e⁻ + BF(OH)2 → BF(OH) + OH⁻", "ωB97M-V": 4.68, "PBE0-D3(BJ)": 4.59, "r²SCAN-D4": 4.47, "B2GP-PLYP-D3(BJ)": 4.54, "CCSD(T)": 4.57}, {"member": "e⁻ + AlF(OH)2 → AlF(OH) + OH⁻", "ωB97M-V": 3.82, "PBE0-D3(BJ)": 3.66, "r²SCAN-D4": 3.65, "B2GP-PLYP-D3(BJ)": 3.72, "CCSD(T)": 3.75}, {"member": "e⁻ + GaF(OH)2 → GaF(OH) + OH⁻", "ωB97M-V": 2.53, "PBE0-D3(BJ)": 2.54, "r²SCAN-D4": 2.49, "B2GP-PLYP-D3(BJ)": 2.57, "CCSD(T)": 2.63}, {"member": "e⁻ + InF(OH)2 → InF(OH) + OH⁻", "ωB97M-V": 1.77, "PBE0-D3(BJ)": 1.73, "r²SCAN-D4": 1.68, "B2GP-PLYP-D3(BJ)": 1.71, "CCSD(T)": 1.78}, {"member": "e⁻ + SiF(OH)2 → SiF(OH) + OH⁻", "ωB97M-V": 1.48, "PBE0-D3(BJ)": 1.85, "r²SCAN-D4": 1.99, "B2GP-PLYP-D3(BJ)": 1.67, "CCSD(T)": 1.61}, {"member": "e⁻ + GeF(OH)2 → GeF(OH) + OH⁻", "ωB97M-V": 0.18, "PBE0-D3(BJ)": 0.41, "r²SCAN-D4": 0.48, "B2GP-PLYP-D3(BJ)": 0.24, "CCSD(T)": 0.21}, {"member": "e⁻ + SnF(OH)2 → SnF(OH) + OH⁻", "ωB97M-V": -0.06, "PBE0-D3(BJ)": 0.09, "r²SCAN-D4": 0.17, "B2GP-PLYP-D3(BJ)": -0.15, "CCSD(T)": -0.12}], "agreement": {"margin": 0.05, "all methods": {"on_each_member's_sign": {"agree": 9, "disagree": 1}, "on_each_pair's_order": {"agree": 41, "disagree": 3, "too_close_to_tell": 1}}, "PBE0-D3(BJ) against ωB97M-V": {"on_each_member's_sign": {"agree": 9, "disagree": 1}, "on_each_pair's_order": {"agree": 43, "disagree": 2}, "mean_difference": 0.071, "mean_absolute_difference_as_percent_of_the_mean_size": 5.4, "mean_absolute_difference_in_changes_between_members_as_percent_of_their_mean_size": 10.4}, "r²SCAN-D4 against ωB97M-V": {"on_each_member's_sign": {"agree": 9, "disagree": 1}, "on_each_pair's_order": {"agree": 42, "disagree": 3}, "mean_difference": 0.101, "mean_absolute_difference_as_percent_of_the_mean_size": 8.4, "mean_absolute_difference_in_changes_between_members_as_percent_of_their_mean_size": 15.3}, "B2GP-PLYP-D3(BJ) against ωB97M-V": {"on_each_member's_sign": {"agree": 10, "disagree": 0}, "on_each_pair's_order": {"agree": 43, "disagree": 0, "too_close_to_tell": 2}, "mean_difference": -0.003, "mean_absolute_difference_as_percent_of_the_mean_size": 3.2, "mean_absolute_difference_in_changes_between_members_as_percent_of_their_mean_size": 6.2}, "CCSD(T) against ωB97M-V": {"on_each_member's_sign": {"agree": 10, "disagree": 0}, "on_each_pair's_order": {"agree": 44, "disagree": 0, "too_close_to_tell": 1}, "mean_difference": 0.007, "mean_absolute_difference_as_percent_of_the_mean_size": 2.8, "mean_absolute_difference_in_changes_between_members_as_percent_of_their_mean_size": 5.4}}}, {"quantity": "the threshold at 0 K of dissociative ionisation, in eV", "methods_and_checks": ["A threshold is the least energy that an electron has to bring for the parts at rest, with no barrier or resonance calculated, and a negative one means that the step gives out energy. Single points in PySCF, in a triple-zeta basis with diffuse functions (quadruple zeta for CCSD(T)), on ωB97X-D3(BJ) structures, with a shared spin–orbit shift and, unless the value is vertical, zero-point energy. A member may never have been made. Each ion has the lowest form that any start reached. Other isomers weren't searched for, and may lie lower. The check that follows covers only the members that are marked as within it. On 16 measured thresholds of dissociative ionisation (of halomethanes, three hydrides and three carbonyls), ωB97M-V is off by a mean of 0.25 eV (2.1%), which passes the limit of 3% that was set beforehand, as do its trends."], "members": [{"member": "e⁻ + TiF(OH)2 → TiF(OH)⁺ + OH + 2 e⁻", "ωB97M-V": 12.36, "PBE0-D3(BJ)": 12.31, "r²SCAN-D4": 12.45, "B2GP-PLYP-D3(BJ)": 12.44, "CCSD(T)": 12.62}, {"member": "e⁻ + ZrF(OH)2 → ZrF(OH)⁺ + OH + 2 e⁻", "ωB97M-V": 12.33, "PBE0-D3(BJ)": 12.24, "r²SCAN-D4": 12.25, "B2GP-PLYP-D3(BJ)": 12.43, "CCSD(T)": 12.49}, {"member": "e⁻ + BF(OH)2 → BF(OH)⁺ + OH + 2 e⁻", "ωB97M-V": 13.86, "PBE0-D3(BJ)": 13.88, "r²SCAN-D4": 13.86, "B2GP-PLYP-D3(BJ)": 13.88, "CCSD(T)": 13.98}, {"member": "e⁻ + AlF(OH)2 → AlF(OH)⁺ + OH + 2 e⁻", "ωB97M-V": 13.35, "PBE0-D3(BJ)": 13.29, "r²SCAN-D4": 13.34, "B2GP-PLYP-D3(BJ)": 13.37, "CCSD(T)": 13.44}, {"member": "e⁻ + GaF(OH)2 → GaF(OH)⁺ + OH + 2 e⁻", "ωB97M-V": 12.72, "PBE0-D3(BJ)": 12.64, "r²SCAN-D4": 12.72, "B2GP-PLYP-D3(BJ)": 12.76, "CCSD(T)": 12.87}, {"member": "e⁻ + InF(OH)2 → InF(OH)⁺ + OH + 2 e⁻", "ωB97M-V": 11.79, "PBE0-D3(BJ)": 11.66, "r²SCAN-D4": 11.72, "B2GP-PLYP-D3(BJ)": 11.8, "CCSD(T)": 11.89}, {"member": "e⁻ + SiF(OH)2 → SiF(OH)⁺ + OH + 2 e⁻", "ωB97M-V": 13.1, "PBE0-D3(BJ)": 13.17, "r²SCAN-D4": 13.18, "B2GP-PLYP-D3(BJ)": 13.18, "CCSD(T)": 13.29}, {"member": "e⁻ + GeF(OH)2 → GeF(OH)⁺ + OH + 2 e⁻", "ωB97M-V": 12.47, "PBE0-D3(BJ)": 12.45, "r²SCAN-D4": 12.49, "B2GP-PLYP-D3(BJ)": 12.54, "CCSD(T)": 12.63}, {"member": "e⁻ + SnF(OH)2 → SnF(OH)⁺ + OH + 2 e⁻", "ωB97M-V": 11.87, "PBE0-D3(BJ)": 11.76, "r²SCAN-D4": 11.82, "B2GP-PLYP-D3(BJ)": 11.88, "CCSD(T)": 11.98}], "agreement": {"margin": 0.05, "all methods": {"on_each_member's_sign": {"agree": 9, "disagree": 0}, "on_each_pair's_order": {"agree": 34, "disagree": 0, "too_close_to_tell": 2}}, "PBE0-D3(BJ) against ωB97M-V": {"on_each_member's_sign": {"agree": 9, "disagree": 0}, "on_each_pair's_order": {"agree": 35, "disagree": 0, "too_close_to_tell": 1}, "mean_difference": -0.05, "mean_absolute_difference_as_percent_of_the_mean_size": 0.6, "mean_absolute_difference_in_changes_between_members_as_percent_of_their_mean_size": 9.3}, "r²SCAN-D4 against ωB97M-V": {"on_each_member's_sign": {"agree": 9, "disagree": 0}, "on_each_pair's_order": {"agree": 34, "disagree": 0, "too_close_to_tell": 2}, "mean_difference": -0.00222, "mean_absolute_difference_as_percent_of_the_mean_size": 0.4, "mean_absolute_difference_in_changes_between_members_as_percent_of_their_mean_size": 8.8}, "B2GP-PLYP-D3(BJ) against ωB97M-V": {"on_each_member's_sign": {"agree": 9, "disagree": 0}, "on_each_pair's_order": {"agree": 35, "disagree": 0, "too_close_to_tell": 1}, "mean_difference": 0.0478, "mean_absolute_difference_as_percent_of_the_mean_size": 0.4, "mean_absolute_difference_in_changes_between_members_as_percent_of_their_mean_size": 5.1}, "CCSD(T) against ωB97M-V": {"on_each_member's_sign": {"agree": 9, "disagree": 0}, "on_each_pair's_order": {"agree": 34, "disagree": 0, "too_close_to_tell": 2}, "mean_difference": 0.149, "mean_absolute_difference_as_percent_of_the_mean_size": 1.2, "mean_absolute_difference_in_changes_between_members_as_percent_of_their_mean_size": 7.5}}}, {"quantity": "the threshold at 0 K of dissociative attachment, with the electron on what remains, in eV", "methods_and_checks": ["A threshold is the least energy that an electron has to bring for the parts at rest, with no barrier or resonance calculated, and a negative one means that the step gives out energy. Single points in PySCF, in a triple-zeta basis with diffuse functions (quadruple zeta for CCSD(T)), on ωB97X-D3(BJ) structures, with a shared spin–orbit shift and, unless the value is vertical, zero-point energy. A member may never have been made. Each ion has the lowest form that any start reached. Other isomers weren't searched for, and may lie lower. Thresholds of attachment aren't checked against measurements."], "members": [{"member": "e⁻ + TiF(OH)2 → TiF(OH)⁻ + OH", "note": "In the reference determinant of B2GP-PLYP-D3(BJ), TiF(OH)⁻ is a mixture of spins (⟨S²⟩ is 1.01, against 0.75 for a pure doublet), which makes B2GP-PLYP-D3(BJ) less sure.", "ωB97M-V": 4.34, "PBE0-D3(BJ)": 4.46, "r²SCAN-D4": 4.63, "B2GP-PLYP-D3(BJ)": 4.51, "CCSD(T)": 4.52}, {"member": "e⁻ + ZrF(OH)2 → ZrF(OH)⁻ + OH", "ωB97M-V": 4.88, "PBE0-D3(BJ)": 4.9, "r²SCAN-D4": 4.95, "B2GP-PLYP-D3(BJ)": 4.94, "CCSD(T)": 4.85}, {"member": "e⁻ + BF(OH)2 → BF(OH)⁻ + OH", "ωB97M-V": 5.52, "PBE0-D3(BJ)": 5.56, "r²SCAN-D4": 5.55, "B2GP-PLYP-D3(BJ)": 5.62, "CCSD(T)": 5.54}, {"member": "e⁻ + AlF(OH)2 → AlF(OH)⁻ + OH", "ωB97M-V": 3.77, "PBE0-D3(BJ)": 3.66, "r²SCAN-D4": 3.79, "B2GP-PLYP-D3(BJ)": 3.88, "CCSD(T)": 3.83}, {"member": "e⁻ + GaF(OH)2 → GaF(OH)⁻ + OH", "ωB97M-V": 1.71, "PBE0-D3(BJ)": 1.74, "r²SCAN-D4": 1.75, "B2GP-PLYP-D3(BJ)": 1.86, "CCSD(T)": 1.9}, {"member": "e⁻ + InF(OH)2 → InF(OH)⁻ + OH", "ωB97M-V": 0.67, "PBE0-D3(BJ)": 0.63, "r²SCAN-D4": 0.63, "B2GP-PLYP-D3(BJ)": 0.62, "CCSD(T)": 0.71}, {"member": "e⁻ + SiF(OH)2 → SiF(OH)⁻ + OH", "ωB97M-V": 3.34, "PBE0-D3(BJ)": 3.35, "r²SCAN-D4": 3.47, "B2GP-PLYP-D3(BJ)": 3.5, "CCSD(T)": 3.47}, {"member": "e⁻ + GeF(OH)2 → GeF(OH)⁻ + OH", "ωB97M-V": 1.53, "PBE0-D3(BJ)": 1.53, "r²SCAN-D4": 1.59, "B2GP-PLYP-D3(BJ)": 1.62, "CCSD(T)": 1.63}, {"member": "e⁻ + SnF(OH)2 → SnF(OH)⁻ + OH", "ωB97M-V": 0.89, "PBE0-D3(BJ)": 0.85, "r²SCAN-D4": 0.93, "B2GP-PLYP-D3(BJ)": 0.86, "CCSD(T)": 0.9}], "agreement": {"margin": 0.05, "all methods": {"on_each_member's_sign": {"agree": 9, "disagree": 0}, "on_each_pair's_order": {"agree": 36, "disagree": 0}}, "PBE0-D3(BJ) against ωB97M-V": {"on_each_member's_sign": {"agree": 9, "disagree": 0}, "on_each_pair's_order": {"agree": 36, "disagree": 0}, "mean_difference": 0.00333, "mean_absolute_difference_as_percent_of_the_mean_size": 1.5, "mean_absolute_difference_in_changes_between_members_as_percent_of_their_mean_size": 3.4}, "r²SCAN-D4 against ωB97M-V": {"on_each_member's_sign": {"agree": 9, "disagree": 0}, "on_each_pair's_order": {"agree": 36, "disagree": 0}, "mean_difference": 0.0711, "mean_absolute_difference_as_percent_of_the_mean_size": 2.7, "mean_absolute_difference_in_changes_between_members_as_percent_of_their_mean_size": 4.5}, "B2GP-PLYP-D3(BJ) against ωB97M-V": {"on_each_member's_sign": {"agree": 9, "disagree": 0}, "on_each_pair's_order": {"agree": 36, "disagree": 0}, "mean_difference": 0.0844, "mean_absolute_difference_as_percent_of_the_mean_size": 3.5, "mean_absolute_difference_in_changes_between_members_as_percent_of_their_mean_size": 4.2}, "CCSD(T) against ωB97M-V": {"on_each_member's_sign": {"agree": 9, "disagree": 0}, "on_each_pair's_order": {"agree": 36, "disagree": 0}, "mean_difference": 0.0778, "mean_absolute_difference_as_percent_of_the_mean_size": 2.9, "mean_absolute_difference_in_changes_between_members_as_percent_of_their_mean_size": 4.3}}}]}